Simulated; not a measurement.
{"formula": "Ba2In3Sn", "space_group": "Pmm2", "property": "optical response and colour of a metal", "method": {"name": "r²SCAN", "program": "our DFT code", "known_error": "In our tests on 21 metals, its reflectance near 633 nm missed the measured one by 4 percentage points in the median, but by 19 to 28 in copper, TiN and AuAl₂, and in an earlier test by 38 in VN."}, "notes": ["The spectrum is that of independent particles, without local fields or spin–orbit coupling. The free electrons' damping isn't calculated, but taken as 0.1 eV. The transitions between bands are smeared by 0.1 eV, and their lifetimes, which would smooth peaks and dips, are left out.", "A reflectance is a flat surface's at normal incidence, and the colour is that of its mirror reflection in daylight. They and ε are means over polarisations. The film is free-standing and has that mean ε, and the sunlight is AM1.5G. The sphere is far smaller than the wavelength, and a value for a range is a mean over photon energy. The dip is the lowest clear local minimum from 390 to 750 nm, and its place is only rough.", "The lowest plasmon is taken as the first energy at which ε₁ rises through zero with an ε₂ under 2, or under 5 if that zero is sharp. The strongest peak of energy loss can lie far higher. Over 8 eV ε₁ often grazes zero, so the plasmon can be many eV wide, and another zero could have counted. Its energy hasn't been tested against measurement."], "values": {"unscreened_plasma_energy_of_free_electrons_eV": 2.49, "least_unscreened_plasma_energy_over_polarisations_eV": 2.37, "polarisation_of_plasmon_and_onset": "none, as they are those of the mean ε", "lowest_plasmon_eV": 10.07, "interband_onset_eV": null, "reflectance_percent": {"450 nm": 46, "550 nm": 41, "633 nm": 51, "650 nm": 52}, "permittivity_at_633_nm": {"ε1": -3.0, "ε2": 18}, "dip_in_reflectance": {"wavelength_nm": 520, "reflectance_percent": 39}, "interband_ε2": {"0.5 eV": 19, "0.75 eV": 15, "1 eV": 12, "1.25 eV": 12, "1.5 eV": 20, "2 eV": 16, "3 eV": 12, "5 eV": 6.3}, "plasmonic_quality_−ε1/ε2_at_633_nm": 0.17, "colour_CIELAB": {"L*": 72, "a*": 10, "b*": -2, "C*": 10}, "sunlight_absorbed_by_an_opaque_piece_percent": 55, "daylight_through_a_10_nm_film_percent": 36, "width_of_hyperbolic_range_eV": 0.0, "absorption_of_a_small_sphere_in_water_um2_per_um3": {"400 to 700 nm": 14, "700 to 1350 nm": 4.7}, "mean_interband_ε2_from_800_to_2500_nm": 15}, "structure": {"cell": {"a": 4.893, "b": 5.2, "c": 8.453}, "sites": [["Ba", "1a", 0, 0, 0], ["Ba", "1c", 0.5, 0, 0.4918], ["In", "1b", 0, 0.5, 0.3349], ["In", "1b", 0, 0.5, 0.6663], ["In", "1d", 0.5, 0.5, 0.8235], ["Sn", "1d", 0.5, 0.5, 0.1597]], "relaxed_in": "r²SCAN", "starting_structure": "a calculated one from the Alexandria database"}, "ground_state": {"method": "r²SCAN", "program": "our DFT code", "energy_above_hull_meV_per_atom": 32, "magnetic_order": "none"}, "repeats": [{"of": "a metal's optical spectrum", "report": ["Where the record gives no value, any figure that this repeat has for it isn't a value either.", "Optical spectrum by independent particles, in VASP with r²SCAN, on the structure that r²SCAN relaxed in our DFT code, without local fields or spin–orbit coupling. It takes from our DFT code what the highest bands add to ε₁. The free electrons' damping isn't calculated, but taken as 0.1 eV. VASP smears the transitions by 0.25 eV, against 0.1 in our DFT code, so more of the lowest ones' absorption can show at 0.5 eV.", "The free electrons' plasma energy is 2.44 eV (2.5 along a, 2.5 along b and 2.4 along c). The mean ε₁ first rises through zero at 0.70 eV, but with an ε₂ of 16 that is too damped to count as a plasmon. The lowest zero that is sharp, or has little loss, is the plasmon at 10.09 eV.", "The transitions between bands give a mean ε₂ of 24 at 0.5 eV, 13 at 1 eV, 16 at 2 eV, 12 at 3 eV and 6.2 at 5 eV. Up to 8 eV, it has a peak of 22 at 1.7 eV. It is already over 1 at 0.3 eV, the lowest energy that is looked at, so no onset is given. A clear window, in which it stays under 1 just above the plasmon, is looked for only where the plasmon lies under 5 eV.", "At 633 nm (1.96 eV) the mean ε is −0.24 + 17i, so that −ε₁/ε₂ is 0.01, and a flat surface reflects 48%, as a mean over polarisations. By axis, ε is −1.8 + 22i along a, 6.2 + 5.9i along b and −5.2 + 24i along c. By axis it reflects 57% along a, 27% along b and 61% along c, a contrast of 33 points by the unrounded values.", "It reflects 45% at 450 nm, 43% at 550 nm and 48% at 650 nm, with a dip to 41% at 512 nm. In daylight that is a lightness L* of 72, with a* = 5 (red is positive and green negative) and b* = 0 (yellow is positive and blue negative), for a chroma of 5.", "An opaque piece absorbs 55% of sunlight (AM1.5G), and a free film 10 nm thick, with its ε averaged over directions, would pass 33% of daylight.", "A sphere of it in water, far smaller than the wavelength, has a cross-section for absorption, in μm² for each μm³, of 14 from 400 to 700 nm and 5.3 from 700 to 1350 nm, as means over photon energy. It has no strong, clear peak between 0.5 and 5 eV, but rises to 92 by 5 eV. The sphere's plasmon needs ε₁ near −3.5 and a small ε₂.", "From 800 to 2500 nm the transitions between bands give a mean ε₂ of 16. Within that range their ε₂ is 24 at 0.5 eV, 14 at 0.75 eV, 13 at 1 eV, 15 at 1.25 eV and 19 at 1.5 eV.", "From 2.47 eV to 4.86 eV, ε₁ is negative for one polarisation and positive for another, and that is the widest of several such stretches. But to count as hyperbolic it has to be larger in size than ε₂ in both, and no such range is 0.05 eV wide. Within that stretch it comes nearest at 3.54 eV, where ε is −4.6 + 9.2i along a, 5.3 + 8.5i along b and −5.2 + 8.9i along c.", "These values are from the mean of the spectra on several k-meshes, whose plasma energies are 2.4, 2.5 and 2.5 eV."]}], "notes_on_the_results": {"notes": ["The free electrons' plasma energy is 2.49 eV (2.5 along a, 2.5 along b and 2.4 along c). The mean ε₁ first rises through zero at 0.61 eV, but with an ε₂ of 19 that is too damped to count as a plasmon. The lowest zero that is sharp, or has little loss, is the plasmon at 10.07 eV.", "Up to 8 eV, the mean ε₂ of the transitions between bands has local peaks of 25 at 1.7 eV and 14 at 2.7 eV. It is already over 1 at 0.3 eV, the lowest energy that is looked at, so no onset is given. A clear window, in which it stays under 1 just above the plasmon, is looked for only where the plasmon lies under 5 eV.", "At 633 nm, by axis, ε is −5.7 + 24i along a, 5.7 + 6.5i along b and −9.0 + 23i along c. Depending on the polarisation, it reflects 61% along a, 29% along b and 64% along c, a contrast of 36 points by the unrounded values.", "Between 0.5 and 5 eV, a small sphere of it in water absorbs with its most prominent peak at 2.26 eV, where its cross-section for each volume is 16 μm² per μm³ and ε is −1.7 + 12i for the polarisation that absorbs most. By 5 eV that cross-section has risen further, to 92. The sphere's plasmon needs ε₁ near −3.5 and a small ε₂.", "From 2.62 eV to 4.86 eV, ε₁ is negative for one polarisation and positive for another, and that is the widest of several such stretches. But to count as hyperbolic it has to be larger in size than ε₂ in both, and no such range is 0.05 eV wide. Within that stretch it comes nearest at 3.60 eV, where ε is −4.9 + 9.1i along a, 5.9 + 8.8i along b and −5.5 + 8.5i along c."]}, "run_times": {"this_property": ["Our DFT code, r²SCAN single point with independent-particle optics (6 atoms, 280 k-points, 140-point k-mesh for the optics, 106 bands, k·p interpolation between the k-points): 3.1 min on 4 vCPUs (Intel Xeon)."]}}